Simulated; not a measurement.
{"formula": "Sc2PtAl", "space_group": "Pmm2", "property": "optical response and colour of a metal", "method": {"name": "r²SCAN", "program": "dft", "known_error": "In our tests on 21 metals, its reflectance near 633 nm missed the measured one by 4 percentage points in the median, but by 19 to 28 in copper, TiN and AuAl₂, and in an earlier test by 38 in VN."}, "notes": ["The spectrum is that of independent particles, without local fields or spin–orbit coupling. The free electrons' damping isn't calculated, but taken as 0.1 eV. The transitions between bands are smeared by 0.1 eV, and their lifetimes, which would smooth peaks and dips, are left out.", "A reflectance is a flat surface's at normal incidence, and the colour is that of its mirror reflection in daylight. They and ε are means over polarisations. The film is free-standing and has that mean ε, and the sunlight is AM1.5G. The sphere is far smaller than the wavelength, and a value for a range is a mean over photon energy.", "The lowest plasmon is taken as the first energy at which ε₁ rises through zero with an ε₂ under 2, or under 5 if that zero is sharp. The strongest peak of energy loss can lie far higher. Over 8 eV ε₁ often grazes zero, so the plasmon can be many eV wide, and another zero could have counted. Its energy hasn't been tested against measurement."], "values": {"unscreened_plasma_energy_of_free_electrons_eV": 3.86, "least_unscreened_plasma_energy_over_polarisations_eV": 2.08, "polarisation_of_plasmon_and_onset": "along a", "lowest_plasmon_eV": 13.48, "interband_onset_eV": null, "reflectance_percent": {"450 nm": 45, "550 nm": 49, "633 nm": 49, "650 nm": 50}, "permittivity_at_633_nm": {"ε1": 1.9, "ε2": 17}, "interband_ε2": {"0.5 eV": 32, "0.75 eV": 45, "1 eV": 20, "1.25 eV": 19, "1.5 eV": 19, "2 eV": 17, "3 eV": 12, "5 eV": 10}, "colour_CIELAB": {"L*": 75, "a*": -1, "b*": 4, "C*": 4}, "sunlight_absorbed_by_an_opaque_piece_percent": 46, "daylight_through_a_10_nm_film_percent": 28, "width_of_hyperbolic_range_eV": 0.2, "absorption_of_a_small_sphere_in_water_um2_per_um3": {"400 to 700 nm": 17, "700 to 1350 nm": 6.9}, "mean_interband_ε2_from_800_to_2500_nm": 27}, "structure": {"cell": {"a": 3.315, "b": 4.601, "c": 4.839}, "sites": [["Sc", "1a", 0, 0, 0], ["Sc", "1b", 0, 0.5, 0.4313], ["Pt", "1c", 0.5, 0, 0.5453], ["Al", "1d", 0.5, 0.5, 0.906]], "relaxed_in": "r²SCAN", "starting_structure": "a calculated one from the Alexandria database"}, "ground_state": {"method": "r²SCAN", "program": "dft", "energy_above_hull_meV_per_atom": 75, "magnetic_order": "none"}, "notes_on_the_results": {"notes": ["The free electrons' plasma energy is 3.86 eV (5.3 along a, 3.5 along b and 2.1 along c). The plasmon is given for light polarised along a, where the crystal conducts best. That polarisation's ε₁ first rises through zero at 1.68 eV, but with an ε₂ of 14 that is too damped to count as a plasmon. The lowest zero that is sharp, or has little loss, is the plasmon at 13.48 eV.", "For light polarised along a, the ε₂ of the transitions between bands is already over 1 at 0.3 eV, the lowest energy that is looked at, so no onset is given. A clear window, in which it stays under 1 just above the plasmon, is looked for only where the plasmon lies under 5 eV.", "At 633 nm, depending on the polarisation, it reflects 46% along a, 50% along b and 51% along c, a contrast of 5 points.", "The absorption of a small sphere of it in water has no strong, clear peak between 0.5 and 5 eV, but rises to 48 μm² per μm³ by 5 eV. The sphere's plasmon needs ε₁ near −3.5 and a small ε₂.", "From 0.39 eV to 0.59 eV the crystal is hyperbolic: ε₁ is negative for one polarisation and positive for another, and in both larger in size than ε₂. The loss matters least at 0.48 eV, where ε is −123 + 59i along a, −17 + 42i along b and 41 + 33i along c. Its lower end is set by the positive ε₁, and just beyond it ε is 29 + 31i along c. Its upper end is set by the positive ε₁, and just beyond it ε is 46 + 46i along c."]}, "run_times": {"this_property": ["r²SCAN single point with independent-particle optics (4 atoms, 840 k-points, 420-point k-mesh for the optics, 61 bands, k·p interpolation between the k-points): 51 s on 4 vCPUs (Intel Xeon)."]}}